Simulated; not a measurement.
{"film": "amorphous HfSiO₄", "guest": "Tl", "charge": "+1", "method": "Plane-wave PAW DFT in our DFT code, at Γ, in fixed periodic cells with one added atom of the guest. Many starts were proposed by a learned potential, and r²SCAN found every structure here, with a cutoff of 330 eV, coarse grids and a held total spin. Energies are single points at those structures, with a free spin and the program's search for lower electronic states, in r²SCAN, r²SCAN+rVV10 and PBEsol at 570 eV, and in HSE06 and DD-PBE0 at 510 eV. (The cutoffs are smooth, and the program's warnings quote their upper ends, 10% higher.) Another method may prefer another site, spin or path than r²SCAN's. DD-PBE0 is PBE0 with 1/ε∞ of exact exchange, here 0.33. A full shell with a wide gap was tested for a magnetic state only in r²SCAN. There is no spin–orbit coupling, and no thermal or zero-point term. A cell's highest filled and lowest empty Kohn–Sham levels are given where they lie at the guest, shifted for its images, which can put them outside the gap.", "cells": "The film is modelled by 6 periodic cells, with no surface, which were chosen from 8 for a low energy, a wide gap and few dangling bonds. First the learned potential PET-MAD-S 1.6 quenched them from the melt at a median rate of about 70 K/ps, with springs to keep hot anions from pairing. r²SCAN, in an earlier build of our DFT code, then aged each by keeping whichever of over 100 local disturbances lowered it, and r²SCAN+rVV10 relaxed it to zero stress. This record uses 3 of them.", "check_against_measurements": "This film and charge haven't been checked. In the method's main check, which it missed, singly charged ions' barriers in SiO₂ and As₂Se₃ were about a quarter too low. Six looser comparisons were from 56% too low to 31% too high, and four disputed or doubtful measurements were missed by factors of 2 to 9.", "known_errors": "Cells' barriers scatter by a median 21% of their mean. A missed chain leaves a barrier too high, and a missed site too low. Searched twice as hard from another seed, 11 barriers under 2.8 eV moved by a mean of 7% (37% at worst). Higher ones are usually too high: 11 moved by a mean of 12% (39% at worst), mostly downwards. The RPA, at r²SCAN's structures, differed from 113 full shells' barriers by a mean of 4%, and VASP's r²SCAN from 14 barriers by 1%. In cells four times as large, 9 barriers at charge +1 moved by a mean of 1.4%, and 3 other saddles weren't found again. Real films have rarer and deeper traps, and other defects, than a few small cells do.", "film_alone": {"atoms_in_a_cell": {"Hf": 18, "O": 72, "Si": 18}, "density_g_per_cm3": 5.52, "r²SCAN_permittivity_at_Γ_as_a_median_of_three_cells": {"static": 8.7, "optical": 3.03}, "gap_at_Γ_eV": {"r²SCAN": 4.81, "r²SCAN+rVV10": 4.77, "PBEsol": 4.25, "HSE06": 5.96, "DD-PBE0": 7.52}}, "definitions": "A cell's barrier is the highest top on the lowest chain of hops found that takes the guest from its lowest site to a site at least 10 Å away, and counts from the lowest site. The search, in r²SCAN, pulled the guest from the low sites in many directions, ran elastic bands between some of them, converged the saddles that mattered, and relaxed to both sides of each. The other methods were run only at the first site and r²SCAN's one or two highest tops, so they can miss their own highest. It's that atom's own barrier, with no field and no other defect. The charge is the whole cell's, and the barrier has no correction for its images. The film's strain energy is that of its atoms as they stand, with the guest taken away, over the untouched film. Its lasting change compares the last site with the first, each emptied and relaxed. Two of the film's atoms count as bonded up to 0.33 Å over their covalent radii's sum, unless both are Si, Ge, B or P and they share two or more N, O or C neighbours. A bond is listed as broken or made only if their distance also changes by over 0.5 Å, and a metal's contacts with metals, Si or Ge aren't listed.", "this_charge's_mean_energy_over_the_stablest_at_mid-gap_eV": {"r²SCAN": 0.0, "HSE06": 0.0}, "methods_spread_percent_of_r²SCAN's": 13, "methods_agree_on_the_cells'_order": true, "by_cell": {"cell 1": {"search": "22 paths that a learned potential proposed, 335 pulls and 3 bands met 61 sites and 51 converged saddles, in 9,580 force calls, of which the last 4,636 gained little or nothing.", "r²SCAN": {"lowest_site": {"film's_bonds_changed": "none", "neighbours_Å": "O 2.69", "guest's_Bader_charge_e": 0.88, "cell's_moment_μB": 0, "film's_strain_energy_eV": 0.24, "atoms_within_3.6_Å_of_the_guest_xyz": "O -0.19 -0.71 -2.59; O 0.11 1.86 2.10; O 1.73 -1.87 -1.51; O 2.52 0.05 1.55; O -2.02 -1.18 1.85; O 2.67 1.42 -0.65; O 0.56 -0.95 2.99; O -1.46 2.89 0.14; Si -1.25 2.68 1.73; O -2.06 1.15 -2.54; O 1.92 -2.77 1.06; Si 1.08 -1.67 -3.00"}, "highest_top": {"distance_from_the_lowest_site_Å": 5.4, "film's_bonds_changed_since_then": {"made": {"Hf–O": 1}}, "neighbours_Å": "O 2.34, O 2.62, O 2.66, Si 2.74", "guest's_Bader_charge_e": 0.79, "cell's_moment_μB": 0, "highest_filled_level": {"over_the_film's_valence_edge_eV": -0.22, "share_on_the_guest": 0.32}, "film's_strain_energy_eV": 1.53, "atoms_within_3.6_Å_of_the_guest_xyz": "O -0.09 -2.28 -0.49; O -1.58 1.84 1.01; O 0.28 2.54 -0.73; Si -0.18 2.61 0.83; O 0.87 -0.88 2.52; O 2.35 -1.47 0.43; O 0.77 2.13 2.05; Si 1.44 -2.71 -0.14; Si -1.46 -2.82 -1.21; Si 2.38 -1.35 2.08; O -0.03 0.49 -3.46; O -1.67 -1.80 -2.50; Hf -0.44 2.32 -2.67; O -2.29 1.52 -2.32"}, "hops": [{"top_eV": 3.2, "neighbours_at_the_top_Å": "O 2.34, O 2.62, O 2.66, Si 2.74", "next_site_eV": 1.54, "neighbours_there_Å": "O 2.52, O 2.65", "guest_moves_Å": 7.1, "film's_largest_move_Å": 0.4}, {"top_eV": 2.7, "neighbours_at_the_top_Å": "O 2.57, O 2.57, O 2.68", "next_site_eV": 0.0, "neighbours_there_Å": "O 2.69", "guest_moves_Å": 5.0, "film's_largest_move_Å": 0.4}], "film's_bonds_changed_at_the_end": "none", "lasting_change_in_the_film_eV": 0.0}}, "cell 2": {"search": "267 pulls and 5 bands met 52 sites and 19 converged saddles, in 6,747 force calls, of which the last 3,651 gained little or nothing.", "r²SCAN": {"lowest_site": {"film's_bonds_changed": {"broken": {"Hf–O": 1}, "made": {"Hf–O": 1}}, "neighbours_Å": "O 2.59", "guest's_Bader_charge_e": 0.84, "cell's_moment_μB": 0, "film's_strain_energy_eV": 0.35, "atoms_within_3.6_Å_of_the_guest_xyz": "O -1.66 0.23 -1.97; O 2.20 1.53 -0.93; O -1.34 2.04 1.67; O -0.50 -0.09 2.97; O 2.92 -0.81 -0.21; O 1.26 -2.83 0.02; O 1.70 -0.52 -2.57; Si 2.77 0.11 -1.55; O -3.38 0.32 0.50; Hf -2.55 0.53 2.27; O -2.53 -2.32 -0.47; O -0.46 3.49 -0.35"}, "highest_top": {"distance_from_the_lowest_site_Å": 4.2, "film's_bonds_changed_since_then": {"broken": {"Hf–O": 1}, "made": {"Hf–O": 1}}, "neighbours_Å": "O 2.45, O 2.46, O 2.66", "guest's_Bader_charge_e": 0.78, "cell's_moment_μB": 0, "highest_filled_level": {"over_the_film's_valence_edge_eV": -0.04, "share_on_the_guest": 0.39}, "film's_strain_energy_eV": 1.43, "atoms_within_3.6_Å_of_the_guest_xyz": "O -1.71 -0.92 -1.48; O 1.28 1.75 1.16; O 1.79 -0.97 1.72; O -0.97 -2.54 0.60; O 0.49 2.56 -1.30; Si -1.34 -2.43 -1.02; Si 1.94 0.59 2.17; Si -1.59 0.24 -2.61; O -1.95 1.62 -1.78; O -0.08 0.48 -3.16; Si 1.29 2.99 0.09; O -0.04 -2.92 -1.80; Hf 1.13 -2.87 1.76"}, "hops": [{"top_eV": 2.78, "neighbours_at_the_top_Å": "O 2.45, O 2.46, O 2.66", "next_site_eV": 1.25, "neighbours_there_Å": "O 2.69", "guest_moves_Å": 5.3, "film's_largest_move_Å": 0.3, "lesser_sites_passed": 3}, {"top_eV": 2.45, "neighbours_at_the_top_Å": "O 2.31, O 2.68, Hf 2.92", "next_site_eV": 0.38, "neighbours_there_Å": "O 2.63, O 2.69", "guest_moves_Å": 4.5, "film's_largest_move_Å": 0.3}, {"top_eV": 1.18, "neighbours_at_the_top_Å": "O 2.39, O 2.62", "next_site_eV": 1.08, "neighbours_there_Å": "O 2.40, O 2.60, O 2.60", "guest_moves_Å": 2.5, "film's_largest_move_Å": 0.3}], "film's_bonds_changed_at_the_end": {"broken": {"Hf–O": 1}}, "lasting_change_in_the_film_eV": 0.0}}, "cell 3": {"search": "8 paths that a learned potential proposed, 980 pulls (19 of them drawing together atoms of the film that had lost a bond) and 24 bands met 108 sites and 52 converged saddles, in 26,931 force calls, of which the last 7,245 gained little or nothing. It had gone on from a lower site that was found after it first ended.", "r²SCAN": {"lowest_site": {"film's_bonds_changed": {"broken": {"Hf–O": 1, "Si–O": 1}, "made": {"Si–O": 1}}, "neighbours_Å": "none (the nearest is O at 2.80)", "guest's_Bader_charge_e": 0.85, "cell's_moment_μB": 0, "film's_strain_energy_eV": 0.02, "atoms_within_3.6_Å_of_the_guest_xyz": "O -1.70 1.43 1.71; O -1.14 -1.22 2.40; O 2.71 1.11 0.37; O 0.24 3.11 0.82; Si -1.33 2.84 1.03; O 0.48 0.05 -3.28; O 1.54 1.58 2.51; O -0.25 -3.08 -1.44; O 1.72 -1.03 2.79; O 0.39 2.49 -2.37; O -2.68 -2.20 0.47; Si -1.79 -2.54 1.75"}, "highest_top": {"distance_from_the_lowest_site_Å": 11.2, "film's_bonds_changed_since_then": {"broken": {"Hf–O": 4, "Si–O": 1}, "made": {"Hf–O": 3, "Si–O": 1}}, "neighbours_Å": "O 2.37, O 2.48, O 2.65", "guest's_Bader_charge_e": 0.76, "cell's_moment_μB": 0, "highest_filled_level": {"over_the_film's_valence_edge_eV": 0.05, "share_on_the_guest": 0.33}, "film's_strain_energy_eV": 1.73, "atoms_within_3.6_Å_of_the_guest_xyz": "O -0.29 -0.25 -2.34; O -1.47 -1.93 -0.53; O 0.08 1.46 2.20; Si 0.01 2.73 1.19; O 1.19 2.78 0.09; O 1.38 -0.92 2.54; Hf -0.39 -2.24 -2.13; Hf -0.47 -0.60 3.18; O -1.37 2.97 0.42; O 1.63 -1.84 -2.36"}, "hops": [{"top_eV": 0.86, "neighbours_at_the_top_Å": "O 2.42, O 2.42, O 2.68", "next_site_eV": 0.37, "neighbours_there_Å": "O 2.40, O 2.50, O 2.69", "guest_moves_Å": 4.5, "film's_largest_move_Å": 0.2}, {"top_eV": 2.23, "neighbours_at_the_top_Å": "O 2.44, O 2.60, O 2.69", "next_site_eV": 0.38, "neighbours_there_Å": "O 2.55, O 2.58, O 2.70, Hf 3.31", "guest_moves_Å": 5.3, "film's_largest_move_Å": 0.2}, {"top_eV": 1.43, "neighbours_at_the_top_Å": "O 2.56, O 2.63, O 2.67, Hf 3.30", "next_site_eV": 0.61, "neighbours_there_Å": "O 2.51, O 2.64, Hf 3.27", "guest_moves_Å": 0.1, "film's_largest_move_Å": 1.2}, {"top_eV": 2.12, "neighbours_at_the_top_Å": "O 2.54, O 2.65", "next_site_eV": 0.73, "neighbours_there_Å": "O 2.58, O 2.65", "guest_moves_Å": 0.6, "film's_largest_move_Å": 2.1}, {"top_eV": 1.3, "neighbours_at_the_top_Å": "O 2.58, O 2.65", "next_site_eV": 1.01, "neighbours_there_Å": "O 2.60, O 2.64", "guest_moves_Å": 0.1, "film's_largest_move_Å": 1.2}, {"top_eV": 2.91, "neighbours_at_the_top_Å": "O 2.37, O 2.48, O 2.65", "next_site_eV": 1.8, "neighbours_there_Å": "O 2.37, O 2.56", "guest_moves_Å": 4.9, "film's_largest_move_Å": 0.4}], "film's_bonds_changed_at_the_end": {"broken": {"Hf–O": 5, "Si–O": 1}, "made": {"Hf–O": 2, "Si–O": 1}}, "lasting_change_in_the_film_eV": 1.04}}}, "doubts": ["Some of these results are doubtful; see the notes after them."], "notes_on_the_results": {"doubts": ["In cell 3 the guest leaves the film damaged, so a lower way probably exists, which may be a collective one.", "In cell 3 a clearly lower chain also goes 10 Å, but was followed only as far as a shallow site, so the barrier may be too high."]}, "run_times": ["further relaxations at one charge, in r²SCAN at the searches' cutoff, in our DFT code, 3 runs (109 atoms): 49 to 59 s each on one H100.", "a stretch of the search for hops, in r²SCAN at the searches' cutoff, in our DFT code, 8 runs (109 atoms): 346 to 883 s each on one H100.", "searches for saddles and their ends with a learned potential, and not DFT, 6 runs (109 atoms): 226 to 413 s each on one shared H100.", "saddles from proposed paths, in r²SCAN at the searches' cutoff, in our DFT code, 3 runs (109 atoms): 41 to 267 s each on one H100.", "single points in r²SCAN, with the search for lower states, in our DFT code, 9 runs (108 to 109 atoms): 100 to 683 s each on 8 vCPUs (AMD EPYC 9755).", "single points in r²SCAN, then r²SCAN+rVV10, then PBEsol, with the search for lower states, in our DFT code, 6 runs (109 atoms): 149 to 240 s each on 8 vCPUs (AMD EPYC 9755).", "single points in HSE06, then DD-PBE0, with the search for lower states, in our DFT code, 6 runs (109 atoms): 17 to 23 s each on one H100.", "relaxations of the film with the guest taken out, in r²SCAN at the searches' cutoff, in our DFT code, 4 runs (108 atoms): 113 to 243 s each on 4 vCPUs (AMD EPYC 9755).", "bands that could complete a lower chain, in r²SCAN at the searches' cutoff, in our DFT code (109 atoms): 38 s on one H100."]}